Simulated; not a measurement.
{"formula": "Ti6CoGe2", "space_group": "P-62m", "property": "orbital make-up of the electronic states", "method": {"name": "r²SCAN, with Löwdin's projections of the states", "program": "our DFT code", "known_error": "In our tests on 61 crystals, our DFT code and VASP agreed within 0.05 eV on a centre and 1 point on a share nine times in ten, but another choice of orbitals often changes a share by 10 to 60% of itself, and typically moves a centre by 0.1 eV, or by 0.3 for an early metal's d and 0.7 for a metal's p."}, "notes": ["Our DFT code projects the states on free atoms' orbitals, made orthogonal by Löwdin's method, and our own script averages over energy, so counts and shares are approximate.", "A shell's centre is the mean energy of the middle 80% of its filled states, over all its element's atoms, and its marks are the means around their 10% and 90% points. Its count includes its share of the bonds, so a formally empty shell has one too.", "Energies are from the Fermi level, and states are counted down to −12 eV, or −17 for Ti 3d, Ge 4s and Ge 4p. A shell may have gaps between its marks, so its centre is a mean and needn't be a level. Weight in a distant band can pull a mark far out, and the centre too.", "Densities of states are of both spins, and are converged to about 5%, except beside narrow peaks and in dips. Those at the Fermi level are averaged over about 0.1 eV, so beside a steep edge they take in its tail.", "The rest of the states lies in shells that aren't named, such as most elements' outer s, or in no orbital, as between the atoms. Most metals' empty p shells aren't projected on, so their neighbours' counts and shares take in part of that weight.", "The remaining notes are on the crystal's structure and ground state.", "r²SCAN puts the magnetic metals Cr, Fe and Co too low in energy beside many of their compounds, so one that has been made can seem unstable, most of all where that element is among its competing phases."], "caution": "The crystal's structure or ground state is in some doubt; see the notes after the results.", "values": {"filled_shells": {"Ti 3d": {"electrons_per_atom": 2.9, "centre_eV": -1.44, "lower_mark_eV": -3.6, "upper_mark_eV": -0.3}, "Co 3d": {"electrons_per_atom": 7.9, "centre_eV": -2.3, "lower_mark_eV": -3.1, "upper_mark_eV": -1.1}, "Ge 4s": {"electrons_per_atom": 1.4, "centre_eV": -9.04, "lower_mark_eV": -10.2, "upper_mark_eV": -5.7}, "Ge 4p": {"electrons_per_atom": 3.2, "centre_eV": -3.04, "lower_mark_eV": -4.9, "upper_mark_eV": -1.2}}, "states_at_the_fermi_level_per_eV_per_atom": 0.71, "mean_states_per_eV_per_atom_in_ranges_from_the_fermi_level": {"−1.5 to 0 eV": 1.02, "−0.3 to 0 eV": 1.07, "0 to 0.3 eV": 0.67, "0 to 1.5 eV": 0.84}, "shares_at_the_fermi_level_percent": {"Ti 3d": 78, "Co 3d": 8, "Ge 4p": 5, "the rest": 9}, "states_at_the_fermi_level_per_eV_per_atom_of_its_element": {"Ti 3d": 0.82, "Co 3d": 0.52, "Ge 4s": 0.008, "Ge 4p": 0.16}}, "structure": {"cell": {"a": 7.142, "c": 3.185}, "sites": [["Ti", "3f", 0.4028, 0, 0], ["Ti", "3g", 0.7499, 0, 0.5], ["Co", "1a", 0, 0, 0], ["Ge", "2d", "1/3", "2/3", 0.5]], "relaxed_in": "r²SCAN", "starting_structure": "a guess, made by putting other elements into a known structure and scaling its cell"}, "ground_state": {"method": "r²SCAN", "program": "our DFT code", "energy_above_hull_meV_per_atom": 23, "magnetic_order": "antiferromagnetic"}, "notes_on_the_results": {"notes": ["Within 1.5 eV of the Fermi level the density of states, per eV and atom and averaged over about 0.1 eV, is highest (1.47) at −0.30 eV. It stays above half of that from −1.18 to −0.03 eV. Within 1.5 eV of the Fermi level it is lowest (0.42) at −1.30 eV.", "The remaining notes are on the crystal's structure and ground state.", "DFT often gives a metal weak moments that the real one lacks, so this one's may not be real."]}, "run_times": {"this_property": ["Our DFT code, r²SCAN single point with density of states (18 atoms, 7×7×7 k-mesh, 12×12×12 k-mesh for the density of states, spin-polarised): 4.4 min on 16 vCPUs (AMD EPYC)."]}}